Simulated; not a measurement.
{"formula": "CaNiAs", "space_group": "P6_3/mmc", "property": "relaxed structure and formation energy", "method": {"name": "r²SCAN", "program": "dft", "known_error": "On magnetic metals in our tests, it missed measured formation enthalpies by 0.08 eV per atom and volumes by 2% on average. Its competing phases and elements may have used any of our builds. Put on one zero, their energies agreed within 0.13 meV per atom in nine of ten, but about one magnetic run in fifty ended in another state."}, "notes": ["A learned potential took the relaxation's first steps, and DFT finished it. No distortion of lower symmetry was looked for, except any that an order of spins or orbitals brings, so the crystal may be unstable against one.", "The hull is built from a list of measured and predicted phases of these elements, in the same method. Most of those were relaxed by a learned potential and then loosely by DFT, which in a few left the potential's cell as it was.", "In our tests the cohesive energies of 22 transition metals missed by 0.4 eV per atom on average, and a compound carries its elements' errors in proportion.", "The states at the Fermi level are averaged over about 0.1 eV.", "The formation energy is relative to fcc Ca, ferromagnetic fcc Ni and black As (not its usual form)."], "caution": "Some of these results are doubtful; see the notes after them.", "structure": {"cell": {"a": 3.984, "c": 8.423}, "sites": [["Ca", "2a", 0, 0, 0], ["Ni", "2c", "1/3", "2/3", 0.25], ["As", "2d", "1/3", "2/3", 0.75]], "relaxed_in": "r²SCAN", "before_relaxation": {"source": "a calculated one from the Alexandria database", "space_group": "P6_3/mmc", "cell": {"a": 4.014, "c": 8.507}, "sites": [["Ca", "2a", 0, 0, 0], ["Ni", "2c", "1/3", "2/3", 0.25], ["As", "2d", "1/3", "2/3", 0.75]]}}, "values": {"formation_energy_eV_per_atom": -0.908, "energy_above_hull_meV_per_atom": 0, "cohesive_energy_eV_per_atom": 4.11, "band_gap_eV": 0.0, "states_at_fermi_level_per_eV_per_atom": 0.63, "unenhanced_sommerfeld_coefficient_mJ_per_K2_per_mol_of_atoms": 1.48, "density_g_per_cm3": 4.98, "volume_Å3_per_atom": 19.3, "magnetic_order": "ferromagnetic", "kind_of_order_is_decided_in_this_method": false, "net_moment_μB_per_formula_unit": 0.22, "dimensions_of_bonding": 3, "is_polar": false, "nearest_neighbours_Å": {"Ni–As": 2.3, "Ca–Ni": 3.12}, "neighbours": {"Ca": "6 Ni at 3.12 Å and 6 As at 3.12 Å [CaAs₆ octahedron, angles 79 to 101°]", "Ni": "3 As at 2.30 Å and 6 Ca at 3.12 Å [NiAs₃ trigonal plane]", "As": "3 Ni at 2.30 Å and 6 Ca at 3.12 Å"}, "shortest_distances_of_other_pairs_Å": {"Ca–Ca": 3.98, "Ni–Ni": 3.98}, "lowest_mixture_of_other_formulas": [{"formula": "Ca4As3", "space_group": "Pbam", "share_of_atoms": 0.467, "formation_energy_eV_per_atom": -1.372, "structure_is_from": "the Materials Project"}, {"formula": "Ca2Ni7As4", "space_group": "Pmn2_1", "share_of_atoms": 0.433, "formation_energy_eV_per_atom": -0.59, "structure_is_by_analogy": true}, {"formula": "Ni", "share_of_atoms": 0.1}], "energy_above_that_mixture_meV_per_atom": -12}, "notes_on_the_results": {"notes": ["Through its 6 As, Ca shares faces with 2 Ca, edges with 6 Ca and 6 Ni, and corners with 12 Ca (Ca–As–Ca 137°) and 6 Ni. Through its 3 As, Ni shares edges with 6 Ca, and corners with 6 Ca and 6 Ni (Ni–As–Ni 120°).", "Another structure of this formula, one built by analogy with a form of CaPtAs, in space group I4_1md, lies 5 meV per atom above the crystal, which counts as a tie, and has nearly the same volume.", "The relaxed crystal is itself among the listed phases, one from our own calculations.", "The magnetic order is undecided, since the lowest states are too close to rank with confidence. DFT often gives a metal weak moments that the real one lacks, so this one's may not be real."]}, "run_times": {"relaxation_and_ground_state": ["The learned potential PET-OMat, first guess at the structure, which DFT may not use (6 atoms): 9 s on 4 vCPUs (AMD EPYC).", "r²SCAN single point, 7 runs (6 atoms): from 7 s (500 k-points, light settings) to 24 s (882 k-points, spin-polarised) on 4 vCPUs (AMD EPYC), summing to 89 s.", "r²SCAN single point, 7 runs (spin-polarised): from 8 s (12 atoms, 300 k-points, light settings) to 44 s (24 atoms, 180 k-points, light settings) on 16 vCPUs (AMD EPYC), summing to 2.1 min.", "r²SCAN relaxation, 4 runs (spin-polarised): from 10 s (6 atoms, 405 k-points, 4 steps) to 57 s (12 atoms, 441 k-points, 6 steps) on 16 vCPUs (AMD EPYC), summing to 2.3 min.", "r²SCAN single point with band energies (6 atoms, 882 k-points, bands at 185 k-points, spin-polarised): 19 s on 16 vCPUs (AMD EPYC).", "Together these used 82 vCPU-minutes."]}}